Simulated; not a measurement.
{"property": "adsorption energy", "adsorbate": "Si2Cl6", "adsorbate_name": "hexachlorodisilane", "adsorbate_formula": "Cl6Si2", "surface": "bare θ-TaN(0001), ending in Ta", "definition": "The energy of the slab with one adsorbate, less those of the relaxed clean slab and the free adsorbate, so that a negative one means binding. It has no zero-point, thermal or spin–orbit term.", "method": "Plane-wave PAW DFT in our DFT code, with a dipole correction and Gaussian smearing of 0.2 eV, extrapolated to none. r²SCAN+rVV10 relaxed the slabs at a cutoff of 570 eV with a shifted 2×2 mesh, and their energies are single points with a shifted 3×3 mesh. rev-vdW-DF2 and vdW-DF2 each relaxed the lowest structure and its references again, with no search of its own (so a looser form may be lower in it) and with the slab scaled to its own lattice, at 510 eV (570 for vdW-DF2). VASP 6.6.1 repeated the main single points at 600 eV, from two starts of the spins and with a free moment. Its slabs had real-space projectors, and each of their starts began with a rough run in RPBE. The free adsorbate is in a box, at Γ with 0.01 eV of smearing. Our DFT code's cutoffs are the middle of a smooth edge, and its single points have its search for lower electronic states. The slab's runs have no spin.", "slab": "The slab was cut from the bulk crystal, with 7 atomic layers, and Ta outermost on both sides. The lowest 3 are held at the bulk's places. Its cell has 48 Ta and 36 N, and one adsorbate on one side, which is 1.12 per nm².", "search": "The learned potential PET-MAD with D3 and another learned potential proposed poses from 240 starts and 48 further moves. DFT took a few steps in 8 trials, and went on to relax 4. The search was for the whole molecule, and didn't look for its reactions, whose products may lie much lower. Starts were put in contact, so a barrier may lie between the gas and a structure here.", "known_errors": "Against 5 measured energies of small molecules on RuO₂, IrO₂ and TiN, r²SCAN+rVV10 failed our check. It missed them by 0.47 eV on average (41% of their mean), mostly binding too strongly. The other methods' errors in the energies were 31% in rev-vdW-DF2, 17% in vdW-DF2 and 36% in RPBE. None of those adsorbates had Cl or Si. Against the RPA on its own structures, on Cu, Ru, Mo and TiN, r²SCAN+rVV10 bound molecules more strongly by 0.42 eV on average (44%, in 38 cases), and atoms and radicals by 0.45 eV (12%, in 17). rev-vdW-DF2 did so by 21% and 13%. In 70 random cases, two searches that were at least as thorough as this one differed by over 0.05 eV in five (by up to 1.2 eV, or about 50%), and in a sixth only one of them found a minimum with the molecule whole. So a lower structure is missed in a few per cent or more. In 25 cases, 1.3 to 2 times the area moved the energy by 0.02 eV on average (1%), and 0.19 at most. On ten metallic faces two more held layers moved CO's and O's energies by 0.06 eV on average (2%), and by 0.13 at most.", "notes": ["θ-TaN has the structure of WC, and isn't the usual hexagonal phase, ε. Barrier films are mostly cubic or amorphous.", "The energies here count from a higher, metastable form."], "doubts": ["Some of these results are doubtful; see the notes after them."], "adsorption_energy_eV": {"r²SCAN+rVV10": -0.87, "rev-vdW-DF2": -0.69, "vdW-DF2": -0.37, "r²SCAN+rVV10 in VASP": -0.93}, "agreement": "The 3 functionals agree on the sign. They span 0.50 eV, or 57% of r²SCAN+rVV10's value.", "lower_product_from_another_start": {"about": "So in r²SCAN+rVV10 the whole adsorbate is at best metastable. The barrier to this wasn't calculated and may be high, and other products may lie lower.", "binding": "It is split into Si2 (bonded to the surface's Ta) and 6 × Cl (bonded to the surface's Ta). Within the adsorbate 6 Si–Cl bonds opened.", "energy_from_the_same_zero_eV": {"r²SCAN+rVV10": -11.11, "rev-vdW-DF2": -10.32, "vdW-DF2": -7.9}}, "log10_of_the_desorption_rate_per_s": {"about": "Only an estimate, which takes the binding energy for the barrier. Its prefactor of 1e16 per second is assumed, and could be off by two or three powers of ten. Each 0.1 eV of error in the energy is about another, and r²SCAN+rVV10 mostly binds too strongly, so the true rate is probably higher, and may lie outside the range. A reaction may come first.", "150 °C": {"r²SCAN+rVV10": 6, "range_over_the_functionals": [6, 12]}, "300 °C": {"r²SCAN+rVV10": 8, "range_over_the_functionals": [8, 13]}}, "in_r²SCAN+rVV10": {"geometry": {"about": "A bond here is a distance within 0.4 Å of the sum of two covalent radii, or 0.3 Å with H.", "binding": "3 of its Cl are each bonded to 1 Ta of the surface.", "bonds_to_the_surface": {"adsorbate Cl (which had bonds to 1 Si) to surface Ta (which had 3 N among its neighbours)": {"ang": [2.7, 2.71, 2.72], "bond_index_ICOBI": [0.29, 0.29, 0.28]}}, "height_of_its_lowest_Cl_over_the_outermost_Ta_ang": 2.74, "its_most_changed_bonds_free_and_adsorbed_ang": {"Si–Cl": [[2.034, 2.069], [2.033, 2.066], [2.034, 2.065], [2.034, 2.032]], "Si–Si": [[2.327, 2.329]]}, "largest_move_in_the_slab_but_for_H_ang": {"Ta": 0.06}, "shortest_distance_to_its_periodic_images_ang": 7.27}, "parts_of_the_energy_eV": {"straining_the_slab": 0.09, "straining_the_adsorbate": 0.04, "joining_the_two_in_those_shapes": -1.0}, "rVV10's_term_within_the_whole_eV": -0.61, "bader_charges_e": {"net_on_the_adsorbate's_atoms": -0.27, "at_its_closest_bonds_before_and_after": {"adsorbate Cl (which had bonds to 1 Si)": [-0.76, -0.81], "surface Ta (which had 3 N among its neighbours)": [0.79, 0.85]}}, "dipole_of_the_free_adsorbate_debye": 0.0, "work_function_clean_and_covered_eV": [5.23, 3.95], "d_band_centre_of_the_clean_site_from_the_fermi_level_eV": {"Ta": 1.42}, "structure": {"about": "In Å, from the slab's nearest atom, with z along the outward normal.", "cell_ang": [[10.15, 0.0, 0.0], [-5.075, 8.79, 0.0], [0.0, 0.0, 30.0]], "adsorbate": ["Si -0.84 -1.48 5.76", "Cl 0.11 0.19 2.69", "Si -0.85 -1.48 3.43", "Cl 0.11 -3.16 2.70", "Cl -2.79 -1.49 2.71", "Cl -1.81 0.17 6.43", "Cl -1.77 -3.16 6.43", "Cl 1.09 -1.46 6.40"], "nearest_atoms_of_the_slab": ["Ta 0.00 0.00 0.00", "Ta 0.00 -2.97 0.00", "Ta -2.58 -1.49 0.00", "Ta 2.54 1.46 -0.06", "Ta -0.01 2.92 -0.06", "Ta 2.54 -4.44 -0.06", "Ta 0.00 -5.90 -0.06", "Ta -5.11 -0.02 -0.06", "Ta -5.11 -2.96 -0.06", "Ta 2.54 -1.49 -0.06"]}}, "as_the_other_functionals_relaxed_it": {"rev-vdW-DF2": {"lattice_longer_by_percent": 0.3, "bond_from_its_Cl_to_Ta_ang": 2.67}, "vdW-DF2": {"lattice_longer_by_percent": 2.7, "binding": "No atom of it is within bonding distance of the surface, and it has no ordinary hydrogen bond.", "distance_from_its_Cl_to_Ta_ang": 3.85}}, "orbital_levels_from_the_vacuum_eV": {"about": "An empty level within 1.2 eV of the vacuum is left out.", "r²SCAN+rVV10": {"free_adsorbate": {"highest_filled": -7.79, "lowest_empty": -1.72}}}, "notes_on_the_results": {"doubts": ["In VASP, the slab with the adsorbate may be in another magnetic state, with a net 3.6 μB against our DFT code's 0.0."]}, "runs_below": "They are those on the slab with its adsorbate, and any that ran out of memory. The references' had like inputs, and are left out with their warnings. The first steps were stopped after six on purpose, which our DFT code can call a failure.", "run_times": ["relaxations with a learned potential, and not DFT (92 atoms): 27 s on one shared H100.", "search for poses with the learned potential PET-MAD-S 1.6.0 and D3 (92 atoms): 921 s on 16 vCPUs (AMD EPYC).", "r²SCAN+rVV10 first steps from several poses in our DFT code, 2 runs (92 atoms): 934 to 1,515 s each on 8 vCPUs (AMD EPYC, Intel Xeon).", "r²SCAN+rVV10 relaxation in our DFT code, 4 runs (92 atoms): 118 to 2,164 s each on 8 vCPUs (AMD EPYC, Intel Xeon).", "run in our DFT code that needed more memory, 2 runs: 762 to 2,908 s each on 8 vCPUs (AMD EPYC, Intel Xeon).", "r²SCAN+rVV10 single point in our DFT code (92 atoms): 623 s on 16 vCPUs (AMD EPYC).", "r²SCAN+rVV10 single point in our DFT code, 2 runs (92 atoms): 1,098 to 1,329 s each on 8 vCPUs (AMD EPYC, Intel Xeon).", "rev-vdW-DF2 relaxation in our DFT code, 2 runs (92 atoms): 159 to 877 s each on 8 vCPUs (AMD EPYC, Intel Xeon).", "rev-vdW-DF2 single point in our DFT code, 2 runs (92 atoms): 151 to 510 s each on 8 vCPUs (AMD EPYC, Intel Xeon).", "vdW-DF2 relaxation in our DFT code, 2 runs (92 atoms): 242 to 1,094 s each on 8 vCPUs (AMD EPYC, Intel Xeon).", "vdW-DF2 single point in our DFT code, 2 runs (92 atoms): 329 to 535 s each on 8 vCPUs (Intel Xeon)."]}